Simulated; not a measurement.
{"formula": "Fe2IrSi", "space_group": "F-43m", "property": "magnetocrystalline anisotropy and orbital moments", "method": {"name": "r²SCAN with spin–orbit coupling, by second variation with a local stand-in for r²SCAN's exchange–correlation kernel in the spins' response", "program": "dft", "known_error": "We haven't tested its orbital moments against measurements."}, "notes": ["Orbital moments are means over a site's atoms, within atomic spheres, in second variation, and positive where parallel to the atom's spin.", "The finest k-mesh has 729 points, with 40 empty bands and a smearing of 0.1 eV.", "An element's sites are numbered as they come in the structure.", "The remaining notes are on the crystal's structure and ground state.", "r²SCAN puts the magnetic metals Cr, Fe and Co too low in energy beside many of their compounds, so one that has been made can seem unstable, most of all where that element is among its competing phases.", "r²SCAN can give a metal moments that are too large, or that the real one lacks, and can choose the wrong order."], "structure": {"cell": {"a": 5.798}, "sites": [["Fe", "4a", 0, 0, 0], ["Fe", "4c", 0.25, 0.25, 0.25], ["Ir", "4b", 0.5, 0.5, 0.5], ["Si", "4d", 0.75, 0.75, 0.75]], "relaxed_in": "r²SCAN", "starting_structure": "a calculated one, made by putting other elements into a structure from the Materials Project or the Crystallography Open Database and relaxing it with the learned potential PET-OMat"}, "values": {"anisotropy_constant_MJ_per_m3": null, "spin_magnetisation_T": 1.25, "orbital_moments_μB": {"spins along a": {"Fe1": 0.013, "Fe2": 0.061, "Si": -0.003}}}, "ground_state": {"method": "r²SCAN", "program": "dft", "energy_above_hull_meV_per_atom": 29, "magnetic_order": "ferromagnetic"}, "notes_on_the_results": {"notes": ["Spin–orbit coupling is added to the collinear state by second variation. In r²SCAN the spin moments within atomic spheres are Fe1 2.11, Fe2 3.01, Ir 0.31, Si −0.04 μB.", "The crystal and its order are cubic, so to second order in the coupling no direction is favoured. The fourth-order constant that is left isn't calculated. In a metal it is usually some hundredths of a MJ/m³, but can be much more where an atom has a large orbital moment.", "The remaining notes are on the crystal's structure and ground state.", "The crystal lies 29 meV per atom above another structure of this formula, one from our own calculations in space group P4/nmm."]}, "run_times": {"this_property": ["r²SCAN single point with force-theorem magnetic anisotropy (4 atoms, 9×9×9 k-mesh, spin-polarised): 26 s on 4 vCPUs (AMD EPYC)."]}}